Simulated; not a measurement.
{"formula": "Sr4Hf3SnO12", "space_group": "P-1", "property": "point defect", "of": {"defect": "Hf vacancy", "site": ["Hf", "1b", 0, 0, 0.5]}, "method": {"name": "HSE06 supercell at one k-point, with the atoms held where r²SCAN left them after a search in PBEsol, and corrected for its size", "program": "VASP 6.6.1, with our DFT code for the band gap and the permittivities, and pydefect 0.10.1 for the correction", "known_error": "This sort of defect wasn't checked systematically, but donors' levels deeper than 0.1 eV were 0.3 eV from measured ones on average, and anion vacancies' 0.5 eV; it binds localised holes less deeply than our study in r²SCAN, by up to 2 eV in the widest gaps."}, "notes": ["At a charge of −2 or above, the vacancy's holes can bond the anions around it in many ways. So further starting structures brought those anions together, or moved one towards the empty site. The most promising new structures, if any, were also relaxed in r²SCAN, and count where it finds them clearly lower. A still lower one isn't ruled out.", "Only the nearest neighbours are listed, so longer bonds may be left out.", "The remaining notes are on the crystal's structure and ground state.", "The gap in r²SCAN is typically 20 to 30% too narrow, by our tests."], "caution": "Some of these results are doubtful; see the notes after them.", "structure": {"cell": {"a": 5.757, "b": 5.779, "c": 8.146, "alpha": 90.03, "beta": 90.02, "gamma": 90.03}, "sites": [["Sr", "2i", 0.0061, 0.5249, 0.2511], ["Sr", "2i", 0.4955, 0.0256, 0.2514], ["Hf", "1a", 0, 0, 0], ["Hf", "1b", 0, 0, 0.5], ["Hf", "1e", 0.5, 0.5, 0], ["Sn", "1h", 0.5, 0.5, 0.5], ["O", "2i", 0.0668, 0.0145, 0.7498], ["O", "2i", 0.215, 0.285, 0.035], ["O", "2i", 0.2227, 0.2787, 0.4638], ["O", "2i", 0.2792, 0.7775, 0.4647], ["O", "2i", 0.2851, 0.7848, 0.0346], ["O", "2i", 0.4323, 0.5134, 0.749]], "relaxed_in": "r²SCAN", "starting_structure": "a guess, made by putting other elements into another crystal's structure, and relaxing or resizing it with learned potentials"}, "values": {"host_band_gap_eV": 5.93, "stable_charges": null, "transition_levels": [{"charges": "+4/+3", "above_valence_band_eV": null, "below_conduction_band_eV": null}, {"charges": "+3/0", "above_valence_band_eV": null, "below_conduction_band_eV": null}, {"charges": "0/-4", "above_valence_band_eV": null, "below_conduction_band_eV": null}]}, "ground_state": {"method": "r²SCAN", "program": "our DFT code", "energy_above_hull_meV_per_atom": 0, "magnetic_order": "none"}, "notes_on_the_results": {"notes": ["Charges from +4 to −4 were calculated, in a supercell of 80 atoms whose images lie 11.5 Å apart. There, at one mean-value k-point, away from Γ, VASP relaxed 79 defect structures with PBEsol, and then, with r²SCAN, the best at each charge that the defect held. A relaxation stops, often at its first step in the second functional, once it is predicted to gain under 4 meV more in the first or 8 meV in the second, and that gain is counted. One that runs out of steps may have up to 50 meV left. The size correction (after Kumagai and Oba) uses a static permittivity of 23 to 28 by axis. Of three sites it is on the one that is lowest at a charge of −4, by 0.12 and 0.28 eV in PBEsol. Its other charges were started only there, and on another site its levels may differ.", "VASP then ran HSE06 on eight of the defect's structures and on the perfect cell, with the atoms held. Those are the states that were stable in r²SCAN or might become so, and the hybrid hasn't tested any other charge. The valence-band top is the perfect cell's highest level, moved by r²SCAN's step from its k-point to the true top, and the gap of 5.9 eV is HSE06's by our DFT code. These values leave out spin–orbit coupling, which hardly changes the ground state's gap.", "As the Fermi level rises through the gap, the defect's charge seems to go from +4 to +3, then 0, then −4. (+4/+3) isn't settled, and came out 0.44 eV above the valence-band top and 5.48 eV below the conduction-band bottom. (+3/0) isn't settled: at a charge of +1, its electron might trap itself in so polar a crystal, and no distortion that would trap it was calculated. The charge of 0 may not be stable at all, since the state at a charge of +1 may lie lower. (0/−4) isn't settled: at a charge of −2, a further hole may well be held like the one before it, but this method can't show by how much. The charge of 0 may not be stable at all, since the state at a charge of −2 may lie lower.", "Counting from the valence-band top, the study from r²SCAN's energies, in the same gap, has (+4/+3) at 0.75 eV; (+3/0) unsettled at 1.20 eV; (0/−3) unsettled at 1.68 eV; (−3/−4) at 1.95 eV. That study's energy at a charge of −3 isn't plain r²SCAN's, whose self-interaction tends to spread a carrier. The trapped hole's energy is taken from its orbital, as calculated in the same structure without that carrier. Not all of that study's levels are settled.", "At a charge of −4, its 6 nearest O (at first 2.08 Å away) move about 0.15 Å outwards. At a charge of 0, one O atom nearby moves 1.8 Å, and then has 2 O at 1.47 Å. At a charge of +3, with one unpaired electron and 84% of the atoms' spin on two O, one O atom nearby moves 1.7 Å, and then has 2 O at 1.41 to 1.48 Å, while one other O atom moves 1.2 Å, and 5 atoms have between them formed 3 O–O bonds of 1.38 to 1.48 Å. At a charge of +4, one O atom nearby moves 1.8 Å, into the empty site, and then has 2 O at 1.32 to 1.45 Å, while 2 other O atoms move 1.0 to 1.5 Å, and 5 atoms have between them formed 3 O–O bonds of 1.32 to 1.45 Å.", "At a charge of +3, HSE06 leaves a force of 2.2 eV/Å, net of any in the perfect cell, on an atom, so that state might gain up to some tenths of an eV by relaxing. With self-interaction taken out, the study in r²SCAN traps a hole 1.95 eV from the valence-band top, at a charge of −3. Methods can differ by half an eV or more on such a carrier, even on one structure.", "These further numbers aren't settled. By HSE06's own states, at +4, +3, +2, 0, −1, −3 and −4, (+3/0) lies 1.23 eV above the valence-band top, and (0/−4) lies 1.81 eV above the valence-band top.", "The study in r²SCAN has these doubts, which the hybrid hasn't tested. With the Fermi level at the conduction-band bottom, Sn on Hf's site and a distant vacancy of Sn together cost 1.3 eV less, so there this vacancy may turn into such a pair.", "In r²SCAN another spin lay about as low at a charge of +3. The hybrid wasn't run with that spin, so such a charge may be more stable than it seems here.", "HSE06 often makes so wide a gap too narrow, by a few tenths of an eV or, in the widest, by over 2 eV, so levels may lie further from one edge or both than is given, and one just inside the true gap may be missed."]}, "run_times": {"this_property": ["Our DFT code, r²SCAN single point (20 atoms, 36 k-points): 15 s on 4 vCPUs (Intel Xeon).", "Our DFT code, HSE06 single point with band energies (20 atoms, 24 k-points, bands at 2 k-points): 1.9 min on 16 vCPUs (AMD EPYC).", "Our DFT code, r²SCAN single point with band energies (20 atoms, 64 k-points, bands at 4 k-points): 11 s on 16 vCPUs (AMD EPYC).", "Our DFT code, r²SCAN DFPT Γ-point phonons, permittivity and Born charges with their ground state (20 atoms, 36 k-points, further k-points of its own for the field's response): 65 s on 16 vCPUs (AMD EPYC).", "pydefect, finite-size charge corrections, 91 runs: 1 to 4 s each on 4 vCPUs, summing to 3.5 min.", "Its runs, timed or not, include those on the perfect crystal, and the semilocal search for the defect's structures."]}}